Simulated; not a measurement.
{"formula": "Ca4Al6O12(SO4)", "space_group": "I-43m", "property": "orbital make-up of the electronic states", "method": {"name": "r²SCAN, with Löwdin's projections of the states", "program": "our DFT code", "known_error": "In our tests on 61 crystals, our DFT code and VASP agreed within 0.05 eV on a centre and 1 point on a share nine times in ten, but another choice of orbitals often changes a share by 10 to 60% of itself, and typically moves a centre by 0.1 eV, or by 0.3 for an early metal's d and 0.7 for a metal's p."}, "notes": ["Our DFT code projects the states on free atoms' orbitals, made orthogonal by Löwdin's method, and our own script averages over energy, so counts and shares are approximate.", "A shell's centre is the mean energy of the middle 80% of its filled states, over all its element's atoms, and its marks are the means around their 10% and 90% points. Its count includes its share of the bonds, so a formally empty shell has one too.", "What a shell has below the lowest energy that is counted, as in the 2s bands of N, O and F, is left out, so its count can be short.", "Energies are from the valence-band top, and states are counted down to −12 eV. A shell may have gaps between its marks, so its centre is a mean and needn't be a level. Weight in a distant band can pull a mark far out, and the centre too.", "The shares of the highest filled and the lowest empty state are means over any states that are degenerate with them. Those within 0.3 eV can differ, since a flatter band nearby can outweigh that state.", "The empty d shell of Ca is projected on for the shares, and not for the counts.", "The d shell of Ca is wide enough to take in part of the neighbours' states, so its weight in the filled states can be too high.", "The remaining notes are on the crystal's structure and ground state.", "The gap in r²SCAN is typically 20 to 30% too narrow, by our tests."], "caution": "Some of these results are doubtful; see the notes after them.", "values": {"filled_shells": {"Al 3p": {"electrons_per_atom": 0.7, "centre_eV": -2.45, "lower_mark_eV": -3.7, "upper_mark_eV": -0.9}, "S 3p": {"electrons_per_atom": 1.2, "centre_eV": -6.26, "lower_mark_eV": -6.3, "upper_mark_eV": -5.5}, "O 2p": {"electrons_per_atom": 5.2, "centre_eV": -1.78, "lower_mark_eV": -4.5, "upper_mark_eV": -0.2}}, "shares_within_0.3_eV_of_the_valence_band_top_percent": {"O 2p": 95, "Ca 3d": 3, "Al 3p": 1, "the rest": 2}, "shares_within_0.3_eV_of_the_conduction_band_bottom_percent": {"O 2p": 3, "Ca 3d": 2, "Al 3p": 1, "the rest": 94}, "shares_of_the_highest_filled_state_percent": {"O 2p": 96, "Ca 3d": 2, "Al 3p": 1, "the rest": 2}, "shares_of_the_lowest_empty_state_percent": {"Ca 3d": 2, "O 2p": 1, "the rest": 97}}, "structure": {"cell": {"a": 9.083}, "sites": [["Ca", "8c", 0.1873, 0.1873, 0.1873], ["Al", "12d", 0.25, 0.5, 0], ["S", "2a", 0, 0, 0], ["O", "8c", 0.4058, 0.4058, 0.4058], ["O", "24g", 0.1463, 0.1463, 0.4289]], "relaxed_in": "r²SCAN", "starting_structure": "a calculated one from the Materials Project"}, "ground_state": {"method": "r²SCAN", "program": "our DFT code", "energy_above_hull_meV_per_atom": 37, "magnetic_order": "none"}, "notes_on_the_results": {"notes": ["The rest of the states lies in shells that aren't named, such as most elements' outer s, or in no orbital, as between the atoms. At the conduction-band bottom it is so large that the named shells are a poor description. Most metals' empty p shells aren't projected on, so their neighbours' counts and shares take in part of that weight.", "The remaining notes are on the crystal's structure and ground state.", "Another structure of this formula, one from the Materials Project in space group Aem2, lies 28 meV per atom below the crystal."]}, "run_times": {"this_property": ["Our DFT code, r²SCAN single point with density of states, 2 runs (27 atoms, 4×4×4 k-mesh, 9×9×9 k-mesh for the density of states): 25 s each on 16 vCPUs (AMD EPYC).", "Of these, the runs added for the analysis of the shells (methods run: r²SCAN) used 6.7 vCPU-minutes.", "Of these, the runs added for the analysis of the band edges (methods run: r²SCAN) used 6.7 vCPU-minutes.", "A calculation may also rest on runs that weren't added for it."]}}